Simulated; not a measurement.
{"formula": "C12H24Br2CaN6O7", "space_group": "C2", "property": "band gap under pressure", "method": {"name": "r²SCAN+rVV10, from cells of slightly less and more volume with the shape and atoms relaxed, at 0 K", "program": "dft", "known_error": "In our tests of r²SCAN on nine mostly stiff crystals without moments, the gap's dE/d ln V was on average 1.0 eV from the measured one and its dE/dP 7 meV per GPa, though a soft crystal's error per GPa can be many times that."}, "notes": ["Its molecules, chains or layers are only weakly bound to one another, so the modulus, and any slope per GPa, is rough.", "The remaining notes are on the crystal's structure and ground state.", "The gap in r²SCAN+rVV10 is typically 20 to 30% too narrow, by our tests."], "caution": "Some of these results are doubtful; see the notes after them.", "values": {"gap_slope_with_pressure_meV_per_GPa": 38.1, "gap_slope_with_log_volume_eV": -0.65, "least_direct_gap_slope_with_log_volume_eV": 0.69, "hydrostatic_bulk_modulus_GPa": 16.9}, "structure": {"cell": {"a": 20.806, "b": 5.025, "c": 10.994, "beta": 116.54}, "sites": [["Ca", "2a", 0, 0.0146, 0], ["C", "4c", 0.0744, 0.5194, 0.9181], ["C", "4c", 0.099, 0.39, 0.8201], ["C", "4c", 0.1791, 0.325, 0.8983], ["C", "4c", 0.2107, 0.2025, 0.8143], ["C", "4c", 0.2244, 0.9172, 0.6811], ["C", "4c", 0.2305, 0.7824, 0.2018], ["O", "2b", 0, 0.9662, 0.5], ["O", "4c", 0.0603, 0.7636, 0.9036], ["O", "4c", 0.0727, 0.3703, 0.008], ["O", "4c", 0.0903, 0.9436, 0.226], ["N", "4c", 0.0858, 0.5706, 0.7049], ["N", "4c", 0.1832, 0.9729, 0.7408], ["N", "4c", 0.2229, 0.5986, 0.2864], ["H", "4c", 0.0331, 0.0832, 0.4856], ["H", "4c", 0.0341, 0.6406, 0.6613], ["H", "4c", 0.0685, 0.2072, 0.7794], ["H", "4c", 0.0791, 0.7987, 0.2724], ["H", "4c", 0.0991, 0.0962, 0.2868], ["H", "4c", 0.0934, 0.4761, 0.6292], ["H", "4c", 0.1207, 0.7386, 0.7316], ["H", "4c", 0.1839, 0.1915, 0.9805], ["H", "4c", 0.1832, 0.5956, 0.316], ["H", "4c", 0.1934, 0.9454, 0.1607], ["H", "4c", 0.2083, 0.5067, 0.9456], ["H", "4c", 0.2173, 0.7507, 0.6142], ["Br", "4c", 0.0981, 0.4331, 0.4187]], "relaxed_in": "r²SCAN+rVV10", "starting_structure": "a measured one from the Crystallography Open Database"}, "ground_state": {"method": "r²SCAN+rVV10", "program": "dft", "energy_above_hull_meV_per_atom": 126, "band_gap_eV": 4.82, "magnetic_order": "none"}, "notes_on_the_results": {"notes": ["With 2% less and more volume (steps of 0.02 in ln V), and the shape and atoms relaxed, the pressure changes by +0.36 and −0.31 GPa, which is a bulk modulus of 16.9 GPa. Each 1% of volume changes a by 0.24%, b by 0.39% and c by 0.18%, and the angles too.", "The r²SCAN+rVV10 gap changes by +11 meV when squeezed and by −15 meV when stretched, so dE/d ln V is −0.65 eV and dE/dP is 38.1 meV per GPa.", "The least direct gap changes by −14 meV when squeezed and by +13 meV when stretched, so its dE/d ln V is 0.69 eV and its dE/dP is −40.7 meV per GPa.", "A slope of under 1 eV in the volume is within the method's error, so even its sign is unsure."]}, "run_times": {"this_property": ["r²SCAN+rVV10 relaxation in a fixed cell, 9 runs (52 atoms, 80 k-points): from 34 s (2 steps) to 1.9 min (11 steps) on 16 vCPUs (AMD EPYC), summing to 11 min.", "r²SCAN+rVV10 single point with band energies, 3 runs (52 atoms, 20 k-points, bands at 34 k-points): 20 to 21 s each on 16 vCPUs (AMD EPYC), summing to 62 s.", "Together these used 3.3 vCPU-hours."]}}